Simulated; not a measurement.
{"formula": "Zn2In2S5", "space_group": "R3m", "property": "the gap and the moments in a hybrid functional", "method": {"name": "a hybrid functional, starting from the crystal as relaxed in r²SCAN+rVV10", "program": "dft", "settings": {"hybrid": "B3LYP"}, "run_in": "B3LYP", "as_run": ["The DFT code calculated the crystal as relaxed in r²SCAN+rVV10, with no atom moved, in B3LYP, which has 20% exact exchange at every range, with parameters fitted to molecules."], "in_general": "Bands and any moments are made self-consistent in the hybrid from the ground state's magnetic order, with atoms held and without spin–orbit coupling. The less a crystal screens, the more exact exchange it needs. In our tests against 125 nonmagnetic solids' measured gaps, HSE06 was mostly nearer where PBE0 gave under 5 eV, which averaged 0.5 too wide. PBE0 was nearer above. Beyond 6.5 eV both fell short. The DFT code gives the levels and the moments, and our own scripts find the band edges among them."}, "notes": ["The DFT code calculated the crystal as relaxed in r²SCAN+rVV10, with no atom moved, in B3LYP, which has 20% exact exchange at every range, with parameters fitted to molecules."], "structure": {"cell": {"a": 3.864, "c": 45.492}, "sites": [["Zn", "3a", 0, 0, 0], ["Zn", "3a", 0, 0, 0.1691], ["In", "3a", 0, 0, 0.407], ["In", "3a", 0, 0, 0.585], ["S", "3a", 0, 0, 0.0961], ["S", "3a", 0, 0, 0.2233], ["S", "3a", 0, 0, 0.3522], ["S", "3a", 0, 0, 0.4886], ["S", "3a", 0, 0, 0.951]], "relaxed_in": "r²SCAN+rVV10", "starting_structure": "a calculated one from the Materials Project"}, "values": {"band_gap_by_B3LYP_in_eV": 1.11}, "notes_on_the_results": {"notes": ["Band gap (B3LYP): 1.11 eV, direct, at Γ. The valence bands are as high at the zone-boundary point k = (0, 0, 1.5), to within 0.01 eV. r²SCAN+rVV10's own gap is 0.37 eV, and direct. Here k is in the reciprocal axes of the conventional cell."]}, "run_times": {"this_calculation": ["B3LYP single point (9 atoms, 100 k-points): 18 s on 16 vCPUs (AMD EPYC).", "B3LYP single point with band energies (9 atoms, 100 k-points, bands at 1 k-point): 32 s on 16 vCPUs (AMD EPYC).", "Together these used 13 vCPU-minutes."]}}